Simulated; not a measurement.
{"formula": "Li4Ca2MgSi2N6", "space_group": "C2/m", "property": "Seebeck coefficient against doping and temperature", "of": {"carriers": "electrons"}, "method": {"name": "Boltzmann equation at a constant relaxation time, on r²SCAN's bands with spin–orbit coupling", "program": "The DFT code and BoltzTraP2 26.3.1", "known_error": "In our only tests with gaps over 1 eV in r²SCAN, on three oxides and TiCoSb, whose gaps reach 2.2 eV, it fell short of all 14 measured coefficients, typically by a third."}, "notes": ["BoltzTraP2 interpolated the bands from 373 k-points that symmetry leaves distinct, and misses further points near the edges by about 1 meV.", "Each mass is that of one parabolic band with as many electrons and the same conductivity or Seebeck coefficient.", "The values without an axis are for grains of all orientations side by side. In so low a symmetry the axes are the conductivity's principal ones, which are found anew at each doping and temperature.", "While one sign of carrier conducts, the coefficient depends on how the relaxation time changes with energy, and not on its length. The second set of values has scattering in proportion to the density of states, which in doped crystals missed measurements by more, nearly always falling short, and sometimes had the wrong sign.", "Doping only moves the Fermi level in the static crystal's bands, which is crude at 10²¹ per cm³. Phonon drag and polarons are left out, and whether the crystal can be so doped or so heated isn't calculated.", "The remaining notes are on the crystal's structure and ground state.", "The gap in r²SCAN is typically 20 to 30% too narrow, by our tests."], "structure": {"cell": {"a": 5.876, "b": 9.774, "c": 5.597, "beta": 94.88}, "sites": [["Li", "8j", 0.1611, 0.1711, 0.6244], ["Ca", "4g", 0, 0.3221, 0], ["Mg", "2a", 0, 0, 0], ["Si", "4i", 0.3213, 0, 0.3674], ["N", "4i", 0.378, 0, 0.6873], ["N", "8j", 0.1776, 0.1442, 0.2521]], "relaxed_in": "r²SCAN", "starting_structure": "a calculated one from the Materials Project"}, "values": {"net_doping_per_cm3": [1e+18, 1e+19, 1e+20, 1e+21], "seebeck_coefficient_microvolt_per_K": {"300 K": [-506, -310, -135, -67], "600 K": [-624, -427, -242, -119], "900 K": [-707, -509, -317, -158]}, "seebeck_coefficient_with_scattering_by_density_of_states_microvolt_per_K": {"300 K": [-453, -259, -89, 6], "600 K": [-539, -342, -152, -20], "900 K": [-602, -405, -212, -63]}, "seebeck_coefficient_by_axis_microvolt_per_K": {"best conducting": {"300 K": [-505, -309, -134, -52], "600 K": [-612, -415, -228, -96], "900 K": [-685, -487, -294, -133]}, "second": {"300 K": [-504, -308, -134, -95], "600 K": [-647, -451, -271, -155], "900 K": [-746, -549, -358, -193]}, "third": {"300 K": [-517, -321, -149, -79], "600 K": [-648, -451, -266, -136], "900 K": [-732, -534, -342, -173]}}, "conductivity_over_relaxation_time_1e18_per_ohm_m_s": {"300 K": [0.037, 0.37, 3.6, 26], "600 K": [0.033, 0.33, 3.1, 24], "900 K": [0.027, 0.27, 2.7, 22]}, "conductivity_over_relaxation_time_by_axis_1e18_per_ohm_m_s": {"best conducting": {"300 K": [0.077, 0.77, 7.5, 48], "600 K": [0.066, 0.65, 6.2, 42], "900 K": [0.051, 0.51, 4.9, 36]}, "second": {"300 K": [0.025, 0.25, 2.4, 22], "600 K": [0.023, 0.23, 2.3, 23], "900 K": [0.023, 0.23, 2.3, 23]}, "third": {"300 K": [0.0088, 0.088, 0.92, 8.7], "600 K": [0.009, 0.09, 0.91, 8.4], "900 K": [0.0085, 0.085, 0.85, 7.9]}}, "fermi_level_above_the_conduction_band_bottom_eV": {"300 K": [-0.09, -0.02, 0.06, 0.23], "600 K": [-0.24, -0.12, 0.02, 0.2], "900 K": [-0.42, -0.24, -0.06, 0.17]}, "conductivity_mass_in_electron_masses": {"300 K": [0.77, 0.77, 0.79, 1.1], "600 K": [0.86, 0.87, 0.9, 1.2], "900 K": [1.0, 1.0, 1.1, 1.3]}, "seebeck_mass_in_electron_masses": {"300 K": [1.1, 1.1, 1.1, 2.3], "600 K": [1.4, 1.4, 1.5, 2.2], "900 K": [1.7, 1.7, 1.8, 2.2]}, "highest_power_factor_over_relaxation_time_1e10_W_per_m_K2_s": {"300 K": 12, "600 K": 34, "900 K": 56}, "doping_at_that_power_factor_per_cm3": {"300 K": 1e+21, "600 K": 1e+21, "900 K": 1e+21}, "seebeck_coefficient_at_that_power_factor_microvolt_per_K": {"300 K": -67, "600 K": -119, "900 K": -158}, "with_a_coefficient_of_at_least_100_microvolt_per_K": {"highest_power_factor_over_relaxation_time_1e10_W_per_m_K2_s": {"300 K": 6.8}, "doping_at_that_power_factor_per_cm3": {"300 K": 2e+20}, "seebeck_coefficient_at_that_power_factor_microvolt_per_K": {"300 K": -101}}, "gap_of_these_bands_eV": 3.8}, "ground_state": {"method": "r²SCAN", "program": "dft", "energy_above_hull_meV_per_atom": 0, "magnetic_order": "none"}, "notes_on_the_results": {"notes": ["The bands have a gap of 3.80 eV, against a gap of 3.80 eV without spin–orbit coupling.", "Within 0.3 eV of their bottom, the conduction bands have minima at the zone-boundary point k = (0, 1, 0) (one valley). Here k is in the reciprocal axes of the conventional cell. Valleys with a barrier of under 15 meV between them count as one.", "The highest power factor is sought among the dopings of 10¹⁷ to 10²¹ per cm³ that give the coefficient the carriers' own sign, and leave the Fermi level within 0.5 eV of the gap. At 300, 600 and 900 K it is still rising at one of those limits. At 300 K its coefficient is under 100 μV/K in size, so the carriers' own conduction of heat would leave a poor thermoelectric."]}, "run_times": {"this_property": ["r²SCAN+SOC single point with band energies, 3 runs (15 atoms, 60 k-points): from 17 s (bands at 77 k-points) to 45 s (bands at 256 k-points) on 16 vCPUs (AMD EPYC), summing to 79 s.", "BoltzTraP2, band interpolation and Boltzmann transport (15 atoms, 11 bands, 373 irreducible k-points): 6 s on 4 vCPUs (Intel Xeon).", "BoltzTraP2, band interpolation and search for valleys (15 atoms, 11 bands, 373 irreducible k-points): 3 s on 4 vCPUs (Intel Xeon).", "Together these used 22 vCPU-minutes."]}}